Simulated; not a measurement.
{"formula": "Ni5Rh2Pd2", "space_group": "P-1", "property": "plasma frequency and Fermi velocity", "method": {"name": "r²SCAN", "program": "The DFT code and BoltzTraP2 26.3.1", "known_error": "In our tests on 28 metals, its plasma frequencies missed the measured ones by 13% in the median and were mostly too high, most of all in the magnets Fe and FeSn, at 1.7 and 2.6 times the measured."}, "notes": ["BoltzTraP2 interpolated the bands from 16318 irreducible k-points. The sums over the Fermi surface are at 300 K, without spin–orbit coupling. The plasma frequency is Drude's, unscreened. All electrons are taken to have one mean free path λ, which isn't calculated. Correlations that make electrons heavier are left out.", "These are the figures of the magnetic order that is given, and can change much with that order.", "The remaining notes are on the crystal's structure and ground state.", "r²SCAN can give a metal moments that are too large, or that the real one lacks, and can choose the wrong order."], "caution": "The crystal's structure or ground state is in some doubt; see the notes after the results.", "values": {"plasma_frequency_eV": 4.91, "rms_fermi_velocity_1e5_m_per_s": 3.37, "resistivity_times_mean_free_path_1e-16_ohm_m2": 8.87, "lowest_plasma_frequency_eV": 4.68, "highest_plasma_frequency_eV": 5.15, "resistivity_times_mean_free_path_along_best_axis_1e-16_ohm_m2": 8.35, "resistivity_times_mean_free_path_along_worst_axis_1e-16_ohm_m2": 9.49, "spin_polarisation_of_current_percent": 37}, "structure": {"cell": {"a": 4.484, "b": 4.502, "c": 5.854, "alpha": 75.14, "beta": 82.39, "gamma": 80.2}, "sites": [["Ni", "1a", 0, 0, 0], ["Ni", "2i", 0.1112, 0.557, 0.7867], ["Ni", "2i", 0.3364, 0.6624, 0.3304], ["Rh", "2i", 0.4374, 0.2272, 0.1043], ["Pd", "2i", 0.2146, 0.1256, 0.5613]], "relaxed_in": "r²SCAN", "starting_structure": "a calculated one from the Alexandria database"}, "ground_state": {"method": "r²SCAN", "program": "dft", "energy_above_hull_meV_per_atom": 43, "magnetic_order": "ferromagnetic"}, "notes_on_the_results": {"notes": ["The plasma frequency is 5.15 eV at 18° from the normal to the ab plane, 4.88 at 21° from a and 4.68 at 8° from b, with a root mean square of 4.91.", "The resistivity times λ is 8.35 × 10⁻¹⁶ Ω m² at 7° from [11−1], 8.83 at 24° from b and 9.49 at 20° from [101], with a harmonic mean of 8.87.", "The mean plasma frequency is 4.06 eV for the majority spin and 2.76 eV for the minority spin, which add in squares. In these sums the two spins have 0.17 and 0.84 states per eV and atom, with root-mean-square velocities of 6.79 and 2.08 × 10⁵ m/s. With one relaxation time, the current's spin polarisation is 37%, in favour of the majority spin.", "The remaining notes are on the crystal's structure and ground state.", "The ground state leaves out spin–orbit coupling, which is strong on Rh, and can change or remove the moments, and with them the order and any gap."]}, "run_times": {"this_property": ["r²SCAN single point with band energies, 72 runs (9 atoms, 847 k-points, spin-polarised): from 38 s (bands at 419 k-points) to 1.8 min (bands at 411 k-points) on 16 vCPUs, summing to 70 min.", "BoltzTraP2, band interpolation and Boltzmann transport, 3 runs (9 atoms, 19 bands): from 28 s (362 irreducible k-points) to 49 s (2,642 irreducible k-points) on 4 vCPUs (Intel Xeon), summing to 1.9 min.", "BoltzTraP2, band interpolation and Boltzmann transport, 2 runs (9 atoms, 19 bands): 2.1 min (7,396 irreducible k-points) and 17 min (16,318 irreducible k-points) on 32 vCPUs.", "Together these used 29 vCPU-hours."]}}